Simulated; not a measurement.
{"formula": "Ba3MgNb2O9", "space_group": "P-3m1", "property": "Seebeck coefficient against doping and temperature", "of": {"carriers": "holes"}, "method": {"name": "Boltzmann equation at a constant relaxation time, on r²SCAN's bands with spin–orbit coupling", "program": "The DFT code and BoltzTraP2 26.3.1"}, "notes": ["BoltzTraP2 interpolated the bands from 131 k-points that symmetry leaves distinct, and misses further points near the edges by about 2 meV.", "Each mass is that of one parabolic band with as many holes and the same conductivity or Seebeck coefficient.", "The values without an axis are for grains of all orientations side by side.", "While one sign of carrier conducts, the coefficient depends on how the relaxation time changes with energy, and not on its length. The second set of values has scattering in proportion to the density of states, which in doped crystals missed measurements by more, nearly always falling short, and sometimes had the wrong sign.", "Doping only moves the Fermi level in the static crystal's bands, which is crude at 10²¹ per cm³. Phonon drag and polarons are left out, and whether the crystal can be so doped or so heated isn't calculated.", "The remaining notes are on the crystal's structure and ground state.", "In a wide-gap oxide of Ti, V, Nb, Ta, Mo or W, the gap in r²SCAN is typically 0 to 15% below the measured edge of absorption, by our tests."], "caution": "Some of these results are doubtful; see the notes after them.", "structure": {"cell": {"a": 5.785, "c": 7.1}, "sites": [["Ba", "1a", 0, 0, 0], ["Ba", "2d", "1/3", "2/3", 0.3331], ["Mg", "1b", 0, 0, 0.5], ["Nb", "2d", "1/3", "2/3", 0.8212], ["O", "3e", 0.5, 0, 0], ["O", "6i", 0.1718, 0.8282, 0.6745]], "relaxed_in": "r²SCAN", "starting_structure": "a measured one from the Crystallography Open Database"}, "values": {"net_doping_per_cm3": [1e+18, 1e+19, 1e+20, 1e+21], "seebeck_coefficient_microvolt_per_K": {"300 K": [744, 546, 349, 163], "600 K": [809, 611, 412, 215], "900 K": [842, 643, 445, 246]}, "seebeck_coefficient_with_scattering_by_density_of_states_microvolt_per_K": {"300 K": [679, 482, 290, 135], "600 K": [779, 580, 383, 192], "900 K": [817, 618, 420, 223]}, "seebeck_coefficient_by_axis_microvolt_per_K": {"a": {"300 K": [745, 547, 350, 164], "600 K": [812, 614, 415, 218], "900 K": [846, 648, 450, 252]}, "c": {"300 K": [742, 544, 347, 161], "600 K": [803, 604, 406, 207], "900 K": [830, 632, 433, 234]}}, "conductivity_over_relaxation_time_1e18_per_ohm_m_s": {"300 K": [0.013, 0.13, 1.3, 13], "600 K": [0.012, 0.12, 1.2, 12], "900 K": [0.01, 0.1, 1.0, 10]}, "conductivity_over_relaxation_time_by_axis_1e18_per_ohm_m_s": {"a": {"300 K": [0.013, 0.13, 1.3, 13], "600 K": [0.012, 0.12, 1.2, 12], "900 K": [0.011, 0.11, 1.1, 10]}, "c": {"300 K": [0.013, 0.13, 1.3, 13], "600 K": [0.011, 0.11, 1.1, 11], "900 K": [0.0095, 0.095, 0.95, 9.1]}}, "fermi_level_below_the_valence_band_top_eV": {"300 K": [-0.15, -0.09, -0.03, 0.04], "600 K": [-0.36, -0.25, -0.13, 0.01], "900 K": [-0.6, -0.42, -0.24, -0.05]}, "conductivity_mass_in_electron_masses": {"300 K": [2.1, 2.1, 2.1, 2.2], "600 K": [2.4, 2.4, 2.4, 2.5], "900 K": [2.7, 2.7, 2.7, 2.8]}, "seebeck_mass_in_electron_masses": {"300 K": [7.0, 7.0, 7.0, 6.9], "600 K": [5.8, 5.8, 5.7, 5.4], "900 K": [4.9, 4.9, 4.9, 4.7]}, "highest_power_factor_over_relaxation_time_1e10_W_per_m_K2_s": {"300 K": 34, "600 K": 53, "900 K": 61}, "doping_at_that_power_factor_per_cm3": {"300 K": 1e+21, "600 K": 1e+21, "900 K": 1e+21}, "seebeck_coefficient_at_that_power_factor_microvolt_per_K": {"300 K": 163, "600 K": 215, "900 K": 246}, "gap_of_these_bands_eV": 3.28}, "ground_state": {"method": "r²SCAN", "program": "dft", "energy_above_hull_meV_per_atom": 0, "magnetic_order": "none"}, "notes_on_the_results": {"notes": ["The bands have a gap of 3.28 eV, against a gap of 3.30 eV without spin–orbit coupling.", "Within 0.3 eV of their top, the valence bands have maxima at A (one valley, shared by 2 bands), at A (one valley, 0.02 eV lower), at a point near k = (0.11, 0.11, 0) (6 valleys, 0.25 eV lower) and at a point near k = (0, 0, 0.2) (2 valleys, 0.27 eV lower). Here k is in the reciprocal axes of the conventional cell. Valleys with a barrier of under 15 meV between them count as one.", "The highest power factor is sought among the dopings of 10¹⁷ to 10²¹ per cm³ that give the coefficient the carriers' own sign, and leave the Fermi level within 0.5 eV of the gap. At 300, 600 and 900 K it is still rising at one of those limits."], "on_the_method": {"known_error": "In our only tests with gaps over 1 eV in r²SCAN, on three oxides and TiCoSb, whose gaps reach 2.2 eV, it fell short of all 14 measured coefficients, typically by a third."}}, "run_times": {"this_property": ["r²SCAN+SOC single point with band energies, 2 runs (15 atoms, 4×4×4 k-mesh): 18 s (bands at 31 k-points) and 37 s (bands at 140 k-points) on 16 vCPUs (AMD EPYC).", "BoltzTraP2, band interpolation and Boltzmann transport (15 atoms, 15 bands, 131 irreducible k-points): 5 s on 4 vCPUs (AMD EPYC).", "BoltzTraP2, band interpolation and search for valleys (15 atoms, 15 bands, 131 irreducible k-points): 2 s on 4 vCPUs (AMD EPYC).", "Together these used 15 vCPU-minutes."]}}